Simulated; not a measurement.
{"formula": "CrNi6Al", "space_group": "P4/mmm", "property": "plasma frequency and Fermi velocity", "method": {"name": "r²SCAN", "program": "The DFT code and BoltzTraP2 26.3.1", "known_error": "In our tests on 28 metals, its plasma frequencies missed the measured ones by 13% in the median and were mostly too high, most of all in the magnets Fe and FeSn, at 1.7 and 2.6 times the measured."}, "notes": ["BoltzTraP2 interpolated the bands from 1372 irreducible k-points. The sums over the Fermi surface are at 300 K, without spin–orbit coupling. The plasma frequency is Drude's, unscreened. All electrons are taken to have one mean free path λ, which isn't calculated. Correlations that make electrons heavier are left out.", "These are the figures of the magnetic order that is given, and can change much with that order.", "The remaining notes are on the crystal's structure and ground state.", "r²SCAN puts the magnetic metals Cr, Fe and Co too low in energy beside many of their compounds, so one that has been made can seem unstable, most of all where that element is among its competing phases.", "r²SCAN can give a metal moments that are too large, or that the real one lacks, and can choose the wrong order."], "structure": {"cell": {"a": 3.524, "c": 7.034}, "sites": [["Cr", "1a", 0, 0, 0], ["Ni", "1c", 0.5, 0.5, 0], ["Ni", "1d", 0.5, 0.5, 0.5], ["Ni", "4i", 0, 0.5, 0.2484], ["Al", "1b", 0, 0, 0.5]], "relaxed_in": "r²SCAN", "starting_structure": "a calculated one from the Alexandria database"}, "values": {"plasma_frequency_eV": 3.24, "rms_fermi_velocity_1e5_m_per_s": 2.21, "resistivity_times_mean_free_path_1e-16_ohm_m2": 13.2, "lowest_plasma_frequency_eV": 2.74, "highest_plasma_frequency_eV": 3.46, "resistivity_times_mean_free_path_along_best_axis_1e-16_ohm_m2": 11.6, "resistivity_times_mean_free_path_along_worst_axis_1e-16_ohm_m2": 18.4, "spin_polarisation_of_current_percent": 10}, "ground_state": {"method": "r²SCAN", "program": "dft", "energy_above_hull_meV_per_atom": 13, "magnetic_order": "ferromagnetic"}, "notes_on_the_results": {"notes": ["The plasma frequency is 3.46 eV in the ab plane and 2.74 along c, with a root mean square of 3.24.", "The resistivity times λ is 11.6 × 10⁻¹⁶ Ω m² in the ab plane and 18.4 along c, with a harmonic mean of 13.2.", "The mean plasma frequency is 2.41 eV for the majority spin and 2.17 eV for the minority spin, which add in squares. In these sums the two spins have 0.82 and 0.08 states per eV and atom, with root-mean-square velocities of 1.72 and 5.06 × 10⁵ m/s. With one relaxation time, the current's spin polarisation is 10%, in favour of the majority spin."]}, "run_times": {"this_property": ["r²SCAN single point with band energies, 9 runs (8 atoms, 1,024 k-points, spin-polarised): from 12 s (bands at 93 k-points) to 21 s (bands at 320 k-points) on 16 vCPUs (AMD EPYC), summing to 2.6 min.", "BoltzTraP2, band interpolation and Boltzmann transport, 4 runs (8 atoms, 19 bands): from 10 s (93 irreducible k-points) to 28 s (1,372 irreducible k-points) on 4 vCPUs (AMD EPYC), summing to 63 s.", "Together these used 45 vCPU-minutes."]}}